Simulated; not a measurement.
{"formula": "MnPS3", "space_group": "C2/m", "property": "the gap and the moments in a hybrid functional", "method": {"name": "a hybrid functional, starting from the crystal as relaxed in r²SCAN+rVV10", "program": "dft", "settings": {"hybrid": "r2SCANh"}, "run_in": "r²SCANh", "as_run": ["The DFT code calculated the crystal as relaxed in r²SCAN+rVV10, with no atom moved and in its magnetic order, in r²SCANh, which has 10% exact exchange at every range, with the rest of exchange and correlation from r²SCAN."], "in_general": "Bands and any moments are made self-consistent in the hybrid from the ground state's magnetic order, with atoms held and without spin–orbit coupling. The less a crystal screens, the more exact exchange it needs. In our tests against 125 nonmagnetic solids' measured gaps, HSE06 was mostly nearer where PBE0 gave under 5 eV, which averaged 0.5 too wide. PBE0 was nearer above. Beyond 6.5 eV both fell short. The DFT code gives the levels and the moments, and our own scripts find the band edges among them."}, "notes": ["The DFT code calculated the crystal as relaxed in r²SCAN+rVV10, with no atom moved and in its magnetic order, in r²SCANh, which has 10% exact exchange at every range, with the rest of exchange and correlation from r²SCAN."], "values": {"band_gap_by_r²SCANh_in_eV": 2.79}, "structure": {"cell": {"a": 6.03, "b": 10.45, "c": 6.781, "beta": 107.02}, "sites": [["Mn", "4g", 0, 0.1673, 0], ["P", "4i", 0.4438, 0, 0.8305], ["S", "4i", 0.2558, 0, 0.248], ["S", "8j", 0.2449, 0.3373, 0.2497]], "relaxed_in": "r²SCAN+rVV10", "starting_structure": "a calculated one from the Materials Project"}, "notes_on_the_results": {"notes": ["Band gap (r²SCANh): 2.79 eV, indirect, from a point near k = (0.4, 1, −0.31) to a point near k = (0.65, 0, −0.39). The least direct gap is 2.85 eV, at a point near k = (0.33, 1, −0.33). r²SCAN+rVV10's own gap is 1.88 eV, and its least direct gap is 1.95 eV. Here k is in the reciprocal axes of the conventional cell.", "Moments in r²SCANh: Mn 4.41 (4.33 before) μB, with a net moment of 0.00 μB per formula unit."]}, "run_times": {"this_calculation": ["r²SCANh single point with band energies (10 atoms, 36 k-points, bands at 6 k-points, spin-polarised): 34 s on 16 vCPUs (AMD EPYC)."]}}